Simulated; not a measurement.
{"material": "amorphous SiO₂/largely crystalline HfO₂ with an oxide layer of Cs, at 3.6×10¹⁴ cations/cm²", "family": "thinner and thicker dipole layers between amorphous silica and largely crystalline hafnia", "design": {"dopant": "Cs", "codopant": null, "share": 50, "cations": 4}, "added_cations_1e14_per_cm2": {"Cs": 3.63}, "method": "Learned potentials made this structure. NEP89 quenched the two films, and PET-MAD relaxed them, and then, with every mass set to 25 u, melted the middle of the stack at 5000 K, held it at 3200 K for 4.5 ps, cooled it to 1400 K in 9 ps and then to 100 K, and relaxed it. r²SCAN at 500 eV (PAW, Γ point, dipole correction) then relaxed it for up to 12 steps, towards 0.12 eV/Å. Atoms tagged 0 stayed where the potentials put them, and those tagged 2 moved as one body. The undoped stacks' and crystalline oxides' values were calculated beforehand in the DFT code, with the same PAW files. A threshold shift is the vacuum step of a blank, which is the same stack with a layer of HfO₂, less this stack's. The blank's layer has as many cations as this one. What HSE06 adds to the blank is taken from a blank with eight. No cell was tested for whether bonds still join the silica to the hafnia.", "check_against_measurements": "At this dose the method failed its check. With La, Al and Y, mean shifts from the blank were 0.165 V off, where predicting no shift gives 0.166, though the three came out in the measured order. From the stack with no layer, which wasn't the check's zero, they were 0.05 V off. The measured values were interpolated or scaled from other doses, and the other elements and quantities are unchecked at this one. No measured shift was compared for Cs.", "limits": "There is no silicon channel, gate metal or fixed charge, and the layer was put at the interface by hand. The potentials have no explicit long-range electrostatics. PET-MAD's energies favour large dipoles more than r²SCAN's do, so it probably exaggerates differences between layers. The slab's free faces can set its gap. The melt's height is fixed by an assumed volume for each oxide, which the added thickness mostly repeats.", "note": "This is one small glass. Its step scatters from glass to glass by 0.6 to 1.2 V, depending on the layer, so only the mean of many is a prediction. A state's shares are as the DFT code divides it among the atoms, and another division would give other shares.", "zero_of_the_shifts": "The blank only adds HfO₂ to HfO₂, which should shift nothing, yet its vacuum step lies 0.21 ± 0.05 V from that of the stack with no layer, for an unknown cause. So the zero of these shifts is unsure by about that much, and those from the blank were mostly more negative than the measured ones.", "threshold_shift_of_all_cells_V": {"mean": -1.535, "standard_error": 0.116, "cells": 126, "mean_from_the_stack_with_no_layer": -1.317}, "r2SCAN": {"vacuum_step_hafnia_less_silica_eV": -0.874, "slab_gap_eV": 3.812, "highest_filled_state_shares": {"Si": 0.06, "O": 0.93, "Hf": 0.0, "Cs": 0.01}, "lowest_empty_state_shares": {"Si": 0.01, "O": 0.45, "Hf": 0.53, "Cs": 0.01}, "threshold_shift_V": -1.534, "largest_force_left_eV_per_angstrom": 0.065, "dopants": {"Cs": {"effective_coordination_number": 5.59, "oxygen_bond_angstrom": 3.115, "share_of_its_oxygens_on_Si": 0.58, "share_of_its_oxygens_on_Hf": 0.5}}, "Si_O_Si_bridges": 46, "oxygens_on_one_Si": 5, "O_O_bonds": 0}, "structure_from_the_learned_potentials": {"cell_angstrom": [10.5, 10.5, 29.0], "elements": "Si O O O O O Si O O O O O Si Si O Si O O O Si O O O Si O Si Si Si O O Si Si O Si Si Si O O O Si Si O Si O O Si O O O O O Si O Si O O O O Si O Si O Si O O O O O O O O O O O O O O O Hf Hf O O O O O Hf Hf Hf Hf O O O O O O O Hf O Hf Hf O Hf O Hf Hf O O O O O Hf O O O O O O Hf O O O Hf O O Hf Hf O Hf O O Hf O Hf Hf O Hf O O O O O O Hf Hf Cs O Cs Cs O Cs", "tags": "110111110011111110000100100001110110001000001000001010101010001011100111111222121221212111212211212222212221112112122112121111122212212211122211111111", "positions_angstrom": [[0.309, 3.159, 11.221], [1.6, 4.793, 12.982], [5.498, 1.942, 8.042], [4.776, 10.012, 11.447], [9.848, 4.437, 10.991], [3.646, 8.175, 9.963], [2.598, 7.03, 9.602], [10.334, 0.0, 13.803], [8.62, 5.064, 6.942], [3.021, 6.167, 8.248], [1.806, 9.699, 14.962], [7.476, 3.479, 11.527], [3.807, 0.775, 11.629], [7.329, 4.133, 13.061], [3.183, 3.426, 14.119], [9.374, 3.405, 15.473], [5.38, 7.532, 12.039], [2.45, 4.68, 6.039], [6.457, 4.384, 8.271], [3.416, 8.642, 6.503], [3.221, 0.674, 7.682], [8.066, 5.696, 9.628], [1.993, 8.897, 7.299], [6.089, 3.212, 7.22], [8.797, 4.176, 16.785], [8.752, 9.887, 7.564], [2.376, 6.126, 6.734], [6.188, 8.374, 8.054], [5.011, 3.895, 6.216], [3.688, 1.478, 10.143], [2.45, 4.746, 11.599], [4.399, 3.376, 13.058], [9.232, 0.253, 6.265], [8.299, 4.865, 10.994], [1.443, 3.298, 13.925], [0.744, 7.982, 7.826], [3.233, 3.182, 8.035], [9.786, 8.64, 7.737], [1.096, 7.629, 9.354], [7.53, 5.58, 8.058], [8.826, 3.444, 6.843], [0.48, 1.343, 7.882], [0.002, 1.269, 6.323], [3.533, 9.895, 5.473], [2.413, 6.168, 10.926], [3.462, 3.5, 6.435], [7.404, 2.807, 6.372], [4.726, 8.61, 7.436], [8.807, 0.345, 8.884], [3.287, 2.171, 5.529], [7.908, 5.58, 12.466], [3.953, 1.818, 8.584], [0.457, 2.64, 12.722], [2.821, 0.724, 6.076], [3.991, 4.288, 11.793], [9.991, 2.781, 5.916], [5.821, 3.95, 13.642], [9.069, 2.975, 8.385], [5.001, 8.464, 10.861], [6.768, 6.92, 7.636], [9.789, 1.638, 8.942], [0.836, 6.633, 6.895], [1.456, 0.293, 13.804], [7.237, 9.408, 7.39], [4.627, 1.83, 12.589], [10.241, 1.847, 10.449], [1.746, 3.617, 10.644], [3.229, 7.18, 5.822], [1.272, 0.677, 5.562], [0.34, 3.919, 15.023], [8.318, 3.575, 14.217], [6.157, 8.609, 9.655], [1.249, 5.404, 19.87], [9.182, 5.232, 19.75], [9.101, 2.193, 19.611], [10.239, 5.37, 23.478], [2.182, 5.376, 23.517], [7.75, 3.628, 21.709], [10.336, 10.402, 15.954], [1.034, 0.12, 23.098], [4.1, 4.182, 17.731], [10.276, 3.62, 21.521], [2.183, 8.869, 23.517], [9.197, 7.039, 17.948], [4.983, 5.382, 23.459], [0.228, 0.065, 19.4], [3.614, 8.875, 21.983], [0.324, 3.545, 19.483], [2.573, 5.391, 18.258], [6.744, 7.074, 17.658], [4.985, 1.881, 23.461], [1.262, 8.823, 19.731], [10.276, 7.122, 21.521], [5.025, 7.127, 21.501], [1.2, 1.765, 19.642], [6.845, 3.442, 18.251], [8.867, 5.378, 22.005], [3.897, 7.104, 17.843], [8.866, 1.878, 22.005], [1.034, 7.122, 23.1], [7.752, 7.13, 21.71], [6.275, 0.13, 23.093], [4.984, 8.879, 23.457], [2.623, 8.743, 18.183], [1.035, 3.621, 23.1], [2.496, 0.122, 21.699], [5.024, 3.625, 21.504], [1.394, 7.062, 17.801], [1.235, 3.958, 17.795], [3.867, 5.418, 19.903], [6.276, 3.629, 23.092], [9.279, 0.156, 17.973], [4.122, 9.976, 17.696], [7.424, 5.38, 23.522], [6.705, 0.604, 18.042], [2.498, 3.625, 21.702], [10.239, 8.878, 23.477], [8.092, 8.76, 18.028], [9.288, 1.838, 16.028], [2.186, 1.871, 23.517], [6.472, 8.873, 19.4], [6.276, 7.129, 23.089], [6.404, 5.48, 19.64], [3.889, 8.818, 19.885], [5.305, 7.171, 19.303], [7.858, 5.421, 18.219], [1.186, 10.128, 17.524], [3.615, 1.874, 21.985], [7.426, 1.881, 23.527], [7.748, 0.131, 21.711], [5.139, 3.775, 19.336], [7.424, 8.881, 23.523], [3.614, 5.377, 21.985], [5.169, 10.493, 19.274], [2.495, 7.125, 21.698], [8.866, 8.88, 22.004], [9.19, 8.831, 19.796], [1.557, 1.726, 14.634], [4.436, 1.876, 19.698], [5.023, 0.128, 21.504], [10.244, 1.872, 23.474], [10.274, 0.118, 21.518], [0.086, 7.067, 19.429], [8.135, 1.922, 17.887], [3.861, 1.779, 16.32], [2.41, 0.383, 12.425], [7.904, 0.189, 12.017], [5.02, 7.714, 14.812], [8.912, 9.079, 16.096], [0.02, 6.971, 14.479]]}, "structure_after_r2SCAN": {"cell_angstrom": [10.5, 10.5, 29.0], "elements": "Si O O O O O Si O O O O O Si Si O Si O O O Si O O O Si O Si Si Si O O Si Si O Si Si Si O O O Si Si O Si O O Si O O O O O Si O Si O O O O Si O Si O Si O O O O O O O O O O O O O O O Hf Hf O O O O O Hf Hf Hf Hf O O O O O O O Hf O Hf Hf O Hf O Hf Hf O O O O O Hf O O O O O O Hf O O O Hf O O Hf Hf O Hf O O Hf O Hf Hf O Hf O O O O O O Hf Hf Cs O Cs Cs O Cs", "tags": "110111110011111110000100100001110110001000001000001010101010001011100111111222121221212111212211212222212221112112122112121111122212212211122211111111", "positions_angstrom": [[0.514, 3.173, 11.134], [1.937, 4.739, 12.89], [5.498, 1.942, 8.042], [5.001, 9.98, 11.391], [10.092, 4.49, 10.872], [3.67, 8.233, 9.953], [2.646, 7.059, 9.59], [10.615, -0.013, 13.664], [8.62, 5.064, 6.942], [3.021, 6.167, 8.248], [2.104, 9.653, 14.777], [7.783, 3.42, 11.454], [4.033, 0.733, 11.568], [7.638, 4.06, 12.987], [3.512, 3.416, 14.062], [9.775, 3.35, 15.328], [5.366, 7.429, 11.994], [2.45, 4.68, 6.039], [6.457, 4.384, 8.271], [3.416, 8.642, 6.503], [3.221, 0.674, 7.682], [8.152, 5.679, 9.594], [1.993, 8.897, 7.299], [6.089, 3.212, 7.22], [9.285, 4.106, 16.671], [8.752, 9.887, 7.564], [2.376, 6.126, 6.734], [6.188, 8.374, 8.054], [5.011, 3.895, 6.216], [3.808, 1.463, 10.129], [2.726, 4.694, 11.484], [4.687, 3.328, 12.968], [9.232, 0.253, 6.265], [8.523, 4.846, 10.922], [1.777, 3.262, 13.803], [0.744, 7.982, 7.826], [3.233, 3.182, 8.035], [9.786, 8.64, 7.737], [1.128, 7.633, 9.358], [7.53, 5.58, 8.058], [8.826, 3.444, 6.843], [0.48, 1.343, 7.882], [0.002, 1.269, 6.323], [3.533, 9.895, 5.473], [2.593, 6.143, 10.881], [3.462, 3.5, 6.435], [7.404, 2.807, 6.372], [4.726, 8.61, 7.436], [8.807, 0.345, 8.884], [3.287, 2.171, 5.529], [8.141, 5.541, 12.407], [3.953, 1.818, 8.584], [0.693, 2.666, 12.633], [2.821, 0.724, 6.076], [4.266, 4.221, 11.68], [9.991, 2.781, 5.916], [6.126, 3.88, 13.541], [9.069, 2.975, 8.385], [5.057, 8.417, 10.843], [6.768, 6.92, 7.636], [9.789, 1.638, 8.942], [0.836, 6.633, 6.895], [1.725, 0.248, 13.629], [7.237, 9.408, 7.39], [4.871, 1.777, 12.512], [10.341, 1.877, 10.41], [1.963, 3.589, 10.546], [3.229, 7.18, 5.822], [1.272, 0.677, 5.562], [0.729, 3.899, 14.923], [8.65, 3.539, 14.135], [6.21, 8.532, 9.649], [2.044, 5.429, 19.73], [9.98, 5.23, 19.636], [9.928, 2.135, 19.488], [11.06, 5.398, 23.344], [3.002, 5.404, 23.383], [8.57, 3.656, 21.575], [10.828, 10.355, 15.837], [1.854, 0.148, 22.964], [4.899, 4.26, 17.579], [11.097, 3.648, 21.386], [3.004, 8.897, 23.383], [9.927, 7.015, 17.849], [5.804, 5.41, 23.325], [0.918, 0.105, 19.241], [4.435, 8.902, 21.849], [1.123, 3.556, 19.357], [3.336, 5.451, 18.114], [7.464, 7.044, 17.545], [5.806, 1.909, 23.327], [2.002, 8.874, 19.596], [11.096, 7.15, 21.387], [5.845, 7.154, 21.366], [1.992, 1.768, 19.417], [7.635, 3.452, 18.389], [9.688, 5.406, 21.871], [4.624, 7.164, 17.692], [9.687, 1.906, 21.871], [1.855, 7.15, 22.966], [8.573, 7.158, 21.576], [7.095, 0.158, 22.958], [5.804, 8.907, 23.323], [3.326, 8.791, 18.046], [1.856, 3.649, 22.966], [3.316, 0.15, 21.565], [5.844, 3.653, 21.37], [2.123, 7.094, 17.659], [1.976, 4.015, 17.637], [4.629, 5.469, 19.762], [7.097, 3.657, 22.958], [9.9, 0.137, 17.833], [4.766, 10.084, 17.558], [8.244, 5.407, 23.388], [7.322, 0.751, 17.932], [3.319, 3.653, 21.568], [11.06, 8.906, 23.343], [8.801, 8.707, 17.922], [9.756, 1.788, 15.859], [3.006, 1.899, 23.383], [7.182, 8.935, 19.203], [7.097, 7.157, 22.955], [7.147, 5.54, 19.571], [4.64, 8.842, 19.736], [6.039, 7.21, 19.165], [8.579, 5.414, 18.177], [1.797, 10.118, 17.365], [4.436, 1.902, 21.851], [8.247, 1.909, 23.393], [8.569, 0.159, 21.577], [5.866, 3.806, 19.231], [8.244, 8.909, 23.389], [4.435, 5.405, 21.851], [5.854, 10.561, 19.122], [3.316, 7.153, 21.564], [9.687, 8.908, 21.869], [9.947, 8.837, 19.668], [1.902, 1.676, 14.438], [5.106, 1.928, 19.615], [5.843, 0.156, 21.37], [11.064, 1.899, 23.339], [11.095, 0.146, 21.384], [0.851, 7.089, 19.299], [8.817, 1.947, 17.805], [3.793, 1.907, 16.536], [2.613, 0.319, 12.248], [8.138, 0.083, 12.069], [5.714, 7.09, 14.746], [9.455, 8.997, 15.967], [0.528, 6.961, 14.268]]}, "run_times": ["melt and quench of 2 cells with the learned potential PET-MAD, 64 runs (150 atoms): 2,106 to 4,467 s each on 4 vCPUs (AMD EPYC, Intel Xeon).", "r²SCAN relaxation, 127 runs (150 atoms): 109 to 1,030 s each on 16 vCPUs (AMD EPYC, Intel Xeon).", "HSE06 single point, 4 runs (150 atoms): 405 to 669 s each on 16 vCPUs (AMD EPYC, Intel Xeon)."]}